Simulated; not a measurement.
{"formula": "La2Ru2Zn", "space_group": "C2/c", "property": "plasma frequency and Fermi velocity", "method": {"name": "r²SCAN", "program": "The DFT code and BoltzTraP2 26.3.1", "known_error": "In our tests on 28 metals, its plasma frequencies missed the measured ones by 13% in the median and were mostly too high, most of all in the magnets Fe and FeSn, at 1.7 and 2.6 times the measured."}, "notes": ["BoltzTraP2 interpolated the bands from 5612 irreducible k-points. The sums over the Fermi surface are at 300 K, without spin–orbit coupling. The plasma frequency is Drude's, unscreened. All electrons are taken to have one mean free path λ, which isn't calculated. Correlations that make electrons heavier are left out."], "structure": {"cell": {"a": 10.524, "b": 5.259, "c": 8.18, "beta": 106.38}, "sites": [["La", "8f", 0.1494, 0.1153, 0.1332], ["Ru", "8f", 0.1338, 0.3358, 0.53], ["Zn", "4e", 0, 0.5838, 0.25]], "relaxed_in": "r²SCAN", "starting_structure": "a calculated one from the Alexandria database"}, "values": {"plasma_frequency_eV": 2.0, "rms_fermi_velocity_1e5_m_per_s": 3.02, "resistivity_times_mean_free_path_1e-16_ohm_m2": 41.0, "lowest_plasma_frequency_eV": 1.71, "highest_plasma_frequency_eV": 2.33, "resistivity_times_mean_free_path_along_best_axis_1e-16_ohm_m2": 30.2, "resistivity_times_mean_free_path_along_worst_axis_1e-16_ohm_m2": 54.7}, "ground_state": {"method": "r²SCAN", "program": "dft", "energy_above_hull_meV_per_atom": 48, "magnetic_order": "none"}, "notes_on_the_results": {"notes": ["The plasma frequency is 2.33 eV along b, 1.91 at 2° from a and 1.71 at 2° from the normal to the ab plane, with a root mean square of 2.00. On their own k-mesh, these sums have 0.36 states per eV and atom at the Fermi level.", "The resistivity times λ is 30.2 × 10⁻¹⁶ Ω m² along b, 45.9 at 2° from a and 54.7 at 2° from the normal to the ab plane, with a harmonic mean of 41.0."]}, "run_times": {"this_property": ["r²SCAN single point with band energies, 13 runs (10 atoms, 200 k-points): from 14 s (bands at 112 k-points) to 91 s (bands at 1,403 k-points) on 16 vCPUs, summing to 7.3 min.", "BoltzTraP2, band interpolation and Boltzmann transport, 4 runs (10 atoms): from 3 s (5 bands, 112 irreducible k-points) to 17 s (6 bands, 2,100 irreducible k-points) on 4 vCPUs (Intel Xeon), summing to 27 s.", "BoltzTraP2, band interpolation and Boltzmann transport (10 atoms, 6 bands, 5,612 irreducible k-points): 73 s on 32 vCPUs (AMD EPYC).", "Together these used 2.6 vCPU-hours."]}}